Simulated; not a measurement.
{"formula": "Ti3WNi2", "space_group": "P4/mmm", "property": "plasma frequency and Fermi velocity", "method": {"name": "r²SCAN", "program": "The DFT code and BoltzTraP2 26.3.1", "known_error": "In our tests on 28 metals, its plasma frequencies missed the measured ones by 13% in the median and were mostly too high, most of all in the magnets Fe and FeSn, at 1.7 and 2.6 times the measured."}, "notes": ["BoltzTraP2 interpolated the bands from 216 irreducible k-points. The sums over the Fermi surface are at 300 K, without spin–orbit coupling. The plasma frequency is Drude's, unscreened. All electrons are taken to have one mean free path λ, which isn't calculated. Correlations that make electrons heavier are left out."], "values": {"plasma_frequency_eV": 4.41, "rms_fermi_velocity_1e5_m_per_s": 3.16, "resistivity_times_mean_free_path_1e-16_ohm_m2": 8.55, "lowest_plasma_frequency_eV": 3.72, "highest_plasma_frequency_eV": 4.72, "resistivity_times_mean_free_path_along_best_axis_1e-16_ohm_m2": 7.03, "resistivity_times_mean_free_path_along_worst_axis_1e-16_ohm_m2": 15.1}, "structure": {"cell": {"a": 3.106, "c": 8.874}, "sites": [["Ti", "1a", 0, 0, 0], ["Ti", "2g", 0, 0, 0.3272], ["W", "1d", 0.5, 0.5, 0.5], ["Ni", "2h", 0.5, 0.5, 0.1528]], "relaxed_in": "r²SCAN", "starting_structure": "a calculated one from the Alexandria database"}, "ground_state": {"method": "r²SCAN", "program": "dft", "energy_above_hull_meV_per_atom": 67, "magnetic_order": "none"}, "notes_on_the_results": {"notes": ["The plasma frequency is 4.72 eV in the ab plane and 3.72 along c, with a root mean square of 4.41. On their own k-mesh, these sums have 1.06 states per eV and atom at the Fermi level.", "The resistivity times λ is 7.03 × 10⁻¹⁶ Ω m² in the ab plane and 15.1 along c, with a harmonic mean of 8.55."]}, "run_times": {"this_property": ["r²SCAN single point with band energies, 3 runs (6 atoms, 486 k-points): from 15 s (bands at 98 k-points) to 25 s (bands at 320 k-points) on 4 vCPUs (AMD EPYC), summing to 58 s.", "BoltzTraP2, band interpolation and Boltzmann transport, 2 runs (6 atoms, 7 bands): 6 s (216 irreducible k-points) and 7 s (98 irreducible k-points) on 4 vCPUs (AMD EPYC).", "Together these used 4.7 vCPU-minutes."]}}